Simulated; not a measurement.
{"formula": "Sr2Cu2AsP", "space_group": "P-6m2", "property": "optical response and colour of a metal", "method": {"name": "r²SCAN", "program": "our DFT code", "known_error": "In our tests on 21 metals, its reflectance near 633 nm missed the measured one by 4 percentage points in the median, but by 19 to 28 in copper, TiN and AuAl₂, and in an earlier test by 38 in VN."}, "notes": ["The spectrum is that of independent particles, without local fields or spin–orbit coupling. The free electrons' damping isn't calculated, but taken as 0.1 eV. The transitions between bands are smeared by 0.1 eV, and their lifetimes, which would smooth peaks and dips, are left out.", "A reflectance is a flat surface's at normal incidence, and the colour is that of its mirror reflection in daylight. They and ε are means over polarisations. The film is free-standing and has that mean ε, and the sunlight is AM1.5G. The sphere is far smaller than the wavelength, and a value for a range is a mean over photon energy.", "r²SCAN puts the filled d bands of Cu too high, so any transitions from them begin too low, in a true metal by some tenths of an eV."], "caution": "Some of these results are doubtful; see the notes after them.", "structure": {"cell": {"a": 4.178, "c": 8.54}, "sites": [["Sr", "2g", 0, 0, 0.2462], ["Cu", "1c", "1/3", "2/3", 0], ["Cu", "1f", "2/3", "1/3", 0.5], ["As", "1d", "1/3", "2/3", 0.5], ["P", "1e", "2/3", "1/3", 0]], "relaxed_in": "r²SCAN", "starting_structure": "a calculated one from the Open Quantum Materials Database"}, "values": {"unscreened_plasma_energy_of_free_electrons_eV": null, "polarisation_of_plasmon_and_onset": "none, as they are those of the mean ε", "lowest_plasmon_eV": null, "interband_onset_eV": 1.48, "reflectance_percent": {"450 nm": 44, "550 nm": 47, "633 nm": 43, "650 nm": 42}, "permittivity_at_633_nm": {"ε1": 21, "ε2": 8.0}, "interband_ε2": {"0.5 eV": 0.02, "0.75 eV": 0.09, "1 eV": 0.21, "1.25 eV": 0.35, "1.5 eV": 1.1, "2 eV": 9.4, "3 eV": 12, "5 eV": 5.9}, "colour_CIELAB": {"L*": 74, "a*": -3, "b*": 1, "C*": 3}, "sunlight_absorbed_by_an_opaque_piece_percent": 62, "daylight_through_a_10_nm_film_percent": 24, "width_of_hyperbolic_range_eV": 0.0, "absorption_of_a_small_sphere_in_water_um2_per_um3": {"400 to 700 nm": 9.9, "700 to 1350 nm": 0.31}, "mean_interband_ε2_from_800_to_2500_nm": 0.32}, "ground_state": {"method": "r²SCAN", "program": "our DFT code", "energy_above_hull_meV_per_atom": 7, "magnetic_order": "none"}, "repeats": [{"of": "a metal's optical spectrum", "report": ["Where the record gives no value, any figure that this repeat has for it isn't a value either.", "Optical spectrum by independent particles, in VASP with r²SCAN, on the structure that r²SCAN relaxed in our DFT code, without local fields or spin–orbit coupling. It takes from our DFT code what the highest bands add to ε₁. The free electrons' damping isn't calculated, but taken as 0.1 eV. VASP smears the transitions by 0.18 eV, against 0.1 in our DFT code, so more of the lowest ones' absorption can show at 0.5 eV.", "It is a semimetal, whose few free carriers depend on how the Fermi level is smeared. Their plasma energy comes out about 0.7 eV (0.8 across c and 0.4 along c), which is too rough to count as a value, and the plasmon gets none either.", "The transitions between bands give a mean ε₂ of 0.50 at 0.5 eV, 0.21 at 1 eV, 9.5 at 2 eV, 12 at 3 eV and 6.0 at 5 eV. Up to 8 eV, it has peaks of 19 at 2.4 eV and 7.9 at 6.2 eV. It is already over 1 at 0.3 eV, the lowest energy that is looked at, so no onset is given. But it falls under 1 higher up. Counting only energies below 5 eV, it stays there longest from 0.44 eV, and that stretch ends at 1.48 eV.", "At 633 nm (1.96 eV) the mean ε is 20 + 8.2i, which carries no surface plasmon at this wavelength, so that the quality −ε₁/ε₂ counts as 0, and a flat surface reflects 43%, as a mean over polarisations. By axis it reflects 45% across c and 37% along c, a contrast of 8 points.", "It reflects 45% at 450 nm, 46% at 550 nm and 42% at 650 nm. In daylight that is a lightness L* of 73, with a* = −3 (red is positive and green negative) and b* = 0 (yellow is positive and blue negative), for a chroma of 3.", "An opaque piece absorbs 62% of sunlight (AM1.5G), and a free film 10 nm thick, with its ε averaged over directions, would pass 25% of daylight.", "A sphere of it in water, far smaller than the wavelength, has a cross-section for absorption, in μm² for each μm³, of 9.9 from 400 to 700 nm and 0.35 from 700 to 1350 nm, as means over photon energy. It has no strong, clear peak between 0.5 and 5 eV, but rises to 67 by 5 eV. The sphere's plasmon needs ε₁ near −3.5 and a small ε₂.", "From 800 to 2500 nm the transitions between bands give a mean ε₂ of 0.40. Within that range their ε₂ is 0.50 at 0.5 eV, 0.15 at 0.75 eV, 0.21 at 1 eV, 0.43 at 1.25 eV and 1.1 at 1.5 eV.", "From 7.17 eV to 8 eV, the highest that is looked at, ε₁ is negative for one polarisation and positive for another, and that is the widest of several such stretches. But to count as hyperbolic it has to be larger in size than ε₂ in both, and no such range is 0.05 eV wide. Within that stretch it comes nearest at 7.86 eV, where ε is −0.96 + 4.5i across c and 0.98 + 4.7i along c.", "These values are from the mean of the spectra on several k-meshes, whose plasma energies are 0.7, 0.7 and 0.7 eV."]}], "notes_on_the_results": {"notes": ["In this method it is a semimetal, whose few free carriers depend on how the Fermi level is smeared. Their plasma energy comes out about 0.5 eV (0.6 across c and 0.3 along c), which is too rough to count as a value, and the plasmon gets none either.", "Up to 8 eV, the mean ε₂ of the transitions between bands has local peaks of 20 at 2.4 eV and 8.1 at 6.2 eV. It first reaches 1 at 1.48 eV.", "At 633 nm, depending on the polarisation, it reflects 46% across c and 38% along c, a contrast of 8 points.", "The absorption of a small sphere of it in water has no strong, clear peak between 0.5 and 5 eV, but rises to 69 μm² per μm³ by 5 eV. The sphere's plasmon needs ε₁ near −3.5 and a small ε₂.", "From 4.61 eV to 5.52 eV, ε₁ is negative for one polarisation and positive for another, and that is the widest of several such stretches. But to count as hyperbolic it has to be larger in size than ε₂ in both, and no such range is 0.05 eV wide. Within that stretch it comes nearest at 5.24 eV, where ε is −1.0 + 5.6i across c and 2.7 + 2.9i along c.", "The remaining notes are on the crystal's structure and ground state.", "The ground state's bands, in r²SCAN, touch or overlap only slightly, and that functional can close a real gap."]}, "run_times": {"this_property": ["Our DFT code, r²SCAN single point with independent-particle optics (6 atoms, 605 k-points, 48 empty bands, k·p interpolation between the k-points): 22 min on 4 vCPUs (AMD EPYC)."]}}